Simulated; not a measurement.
{"formula": "SrCa(O2)2", "space_group": "C2", "property": "spin–orbit splittings at the band edges", "method": {"name": "r²SCAN with spin–orbit coupling", "program": "dft", "known_error": "In our tests on 11 semiconductors with no atom heavier than tellurium, r²SCAN's split-off energies were typically 5% under the measured ones (in Carrier and Wei, arXiv:cond-mat/0403409), while its gaps are usually too narrow, and its spin splittings have had only one test against measurement (Sakano et al., arXiv:1205.3005)."}, "notes": ["The bands, and so the gap, were made self-consistent with spin–orbit coupling, with no atom moved.", "Coordinates of k are in the reciprocal axes of the conventional cell.", "The remaining notes are on the crystal's structure and ground state.", "The gap in r²SCAN is typically 20 to 30% too narrow, by our tests."], "values": {"r²SCAN_gap_without_the_coupling_eV": 3.58, "r²SCAN_gap_with_the_coupling_eV": 3.58, "valence_top_at": "zone-boundary point k = (1, 0, 0)", "conduction_bottom_at": "near k = (0.01, 0.12, 0)", "valence_spin_splitting_meV": 0, "valence_spin_splitting_coefficient_α_eV_Å": "under 0.05", "conduction_spin_splitting_meV": 1}, "structure": {"cell": {"a": 7.007, "b": 3.729, "c": 7.23, "beta": 118.41}, "sites": [["Sr", "2a", 0, 0, 0], ["Ca", "2b", 0, 0.2979, 0.5], ["O", "4c", 0.2297, -0.0021, 0.8198], ["O", "4c", 0.2503, 0.7996, 0.6507]], "relaxed_in": "r²SCAN", "starting_structure": "a calculated one from the Open Quantum Materials Database"}, "ground_state": {"method": "r²SCAN", "program": "dft", "energy_above_hull_meV_per_atom": 18, "magnetic_order": "none"}, "notes_on_the_results": {"notes": ["Without the coupling, neither edge is a threefold level that lies clear of the other bands, so no split-off energy is given.", "Spins at the valence edge: the band's two branches lie within 1 meV of each other. Near the zone-boundary point k = (1, 0, 0) they have no splitting that is linear in k, or one with a coefficient under 0.05 eV Å.", "Spins at the conduction edge: the band's two branches lie 1.1 meV apart. The edge is a valley away from the k-points at which time reversal makes them meet, so it has no Rashba coefficient."]}, "run_times": {"this_property": ["r²SCAN+SOC single point with band energies (6 atoms, 120 k-points, with a search for the band edges): 43 s on 16 vCPUs (AMD EPYC)."]}}